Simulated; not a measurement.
{"formula": "YIrAl4", "space_group": "Pmma", "property": "Bader charges", "method": {"name": "r²SCAN, with Bader's analysis of the density", "program": "our DFT code", "known_error": "In our tests on over 100 crystals, our DFT code's and VASP's mean charges of an element differed by 0.01 e in the median, and by about 0.3 e at most, in perchlorates, where our DFT code's match a calculation with all the electrons."}, "notes": ["Sites are numbered by element in the order of the structure's list, and are given only where an element's atoms differ by 0.05 e or more.", "A Bader charge is not an oxidation state: in a salt it's usually smaller, and in an alloy it also counts how the atoms share the space.", "Our own script averages the atoms' charges, and gives any maximum of the density on a bond between two like atoms of a non-metal or metalloid to those atoms.", "Electrons between the atoms, as in an electride, count as an atom's unless the density has a maximum there.", "The values leave out spin–orbit coupling."], "structure": {"cell": {"a": 7.76, "b": 4.092, "c": 6.841}, "sites": [["Y", "2e", 0.25, 0, 0.3769], ["Ir", "2e", 0.25, 0, 0.8002], ["Al", "2a", 0, 0, 0], ["Al", "2f", 0.25, 0.5, 0.0438], ["Al", "4j", 0.0643, 0.5, 0.6903]], "relaxed_in": "r²SCAN", "starting_structure": "a calculated one from the Alexandria database"}, "values": {"mean_charges_e": {"Y": 1.56, "Ir": -5.31, "Al": 0.94}, "charges_of_unlike_sites_e": {"Al1": 1.61, "Al2": 0.62, "Al3": 0.76}, "mean_basin_volumes_Å3": {"Y": 16.5, "Ir": 40.1, "Al": 13.0}}, "ground_state": {"method": "r²SCAN", "program": "our DFT code", "energy_above_hull_meV_per_atom": 99, "magnetic_order": "none"}, "run_times": {"this_property": ["Our DFT code, r²SCAN single point with Bader charges (12 atoms, 420 k-points): 16 s on 16 vCPUs (Intel Xeon)."]}}